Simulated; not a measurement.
{"formula": "BeO", "space_group": "P6_3mc", "property": "a dopant's or impurity's charge states, levels and formation energy", "of": {"defect": "Nb on Be's site"}, "series": ["Guests on Be's site in BeO (P6_3mc)", "Nb on Be's site in different crystals"], "results": {"r²SCAN": {"method": {"name": "r²SCAN supercell at one k-point, searched from several starting structures in PBEsol, corrected for its size, and set against HSE06's band edges, with the energies of the states that are stable or nearly so from a larger supercell of 224 atoms", "program": "VASP 6.6.1 for the supercells and the alignment of the band edges, and our DFT code for the host's permittivities, gap in HSE06 and competing phases, with our own scripts for the search, the relaxations and the size correction", "known_error": "As it's run here, against 33 measured levels of 4d and 5d metals on a site (21 in Si or Ge), this method was 0.18 eV off on average, or 14% of the gap (35% at worst), and mostly too high, where guessing mid-gap is 26% off. Any that it didn't find in the gap (5) count as at its edge. That passed our mark. The tests of the method as it's run here weren't blind: the calculation, and our rules for which values count, were refined after results on those cases had been seen, though nothing was fitted to them. Formation energies were checked only for 8 interstitial 3d metals in Si, and were 0.43 eV (16%) from measured ones on average, and mostly too low.", "formation_energies": "They are VASP's, all lowered by 0.06 eV, which is our DFT code's difference from it on single points at a charge of +1, each with its own elements. That is because VASP's PAW files here are lighter."}, "values": {"host_band_gap_in_HSE06_eV": 9.56, "stable_charges": [3, 2, 1, 0, -1, -2, -3, -4], "transition_levels": [{"charges": "+3/+2", "above_valence_band_eV": 2.68, "below_conduction_band_eV": 6.89}, {"charges": "+2/+1", "above_valence_band_eV": 3.83, "below_conduction_band_eV": 5.74}, {"charges": "+1/0", "above_valence_band_eV": 6.51, "below_conduction_band_eV": 3.06}, {"charges": "0/-1", "above_valence_band_eV": 7.55, "below_conduction_band_eV": 2.01}, {"charges": "-1/-2", "above_valence_band_eV": 8.46, "below_conduction_band_eV": 1.1}, {"charges": "-2/-3", "above_valence_band_eV": 8.66, "below_conduction_band_eV": 0.91}, {"charges": "-3/-4", "above_valence_band_eV": 9.19, "below_conduction_band_eV": 0.37}], "formation_energy_with_fermi_level_at_valence_band_top_eV": {"+3": -5.73, "+2": -3.05, "+1": 0.78, "0": 7.29, "-1": 14.84, "-2": 23.3, "-3": 31.96, "-4": 41.15, "-5": 51.22}, "formation_energy_with_fermi_level_in_mid_gap_eV": 5.56, "growth_for_these_energies": {"favours_the_defect": "most", "chemical_potentials_from_elements_at_0_K_eV": {"Nb": 0.0, "Be": -1.51}, "in_equilibrium_with": ["solid NbO from the Materials Project"]}, "unpaired_electrons": {"+3": 0, "+2": 1, "+1": 2, "0": null, "-1": 0, "-2": 1, "-3": 0, "-4": 1}, "capture_of_a_carrier": {"charge_before": 2, "captures": "electron", "zero_phonon_line_eV": 5.74, "relaxation_energy_eV": 1.21, "mean_phonon_energy_meV": 109, "huang_rhys_factor": 11.1, "classical_barrier_to_nonradiative_capture_eV": 4.24, "emission_peak_if_radiative_eV": 4.53, "emission_width_at_300_K_eV": 0.87}}, "bader_charges": {"method": "Bader's partition of r²SCAN's density in our DFT code, on VASP's structures and spins, in units of e. They are usually much smaller than formal charges.", "doubt": "For this defect, or for many in silicon, our DFT code warned of the partition, or left some electrons in basins without a nucleus. So all these charges may be far off.", "by_the_cell's_charge": {"+3": {"guest": 2.79, "atom_that_it_replaces": 1.76, "nearest_neighbours": [{"element": "O", "count": 4, "mean_charge": -1.4, "in_the_perfect_crystal": -1.76}]}, "+2": {"guest": 2.4, "atom_that_it_replaces": 1.76, "nearest_neighbours": [{"element": "O", "count": 4, "mean_charge": -1.51, "in_the_perfect_crystal": -1.76}]}, "+1": {"guest": 1.94, "atom_that_it_replaces": 1.76, "nearest_neighbours": [{"element": "O", "count": 5, "mean_charge": -1.62, "in_the_perfect_crystal": -1.76}]}, "0": {"guest": 1.47, "atom_that_it_replaces": 1.76, "nearest_neighbours": [{"element": "O", "count": 5, "mean_charge": -1.69, "in_the_perfect_crystal": -1.76}]}, "−1": {"guest": 0.86, "atom_that_it_replaces": 1.76, "nearest_neighbours": [{"element": "Be", "count": 3, "mean_charge": 1.74, "in_the_perfect_crystal": 1.76}, {"element": "O", "count": 5, "mean_charge": -1.72, "in_the_perfect_crystal": -1.76}]}, "−2": {"guest": 0.23, "atom_that_it_replaces": 1.76, "nearest_neighbours": [{"element": "Be", "count": 2, "mean_charge": 1.7, "in_the_perfect_crystal": 1.76}, {"element": "O", "count": 5, "mean_charge": -1.71, "in_the_perfect_crystal": -1.76}]}, "−3": {"guest": -0.49, "atom_that_it_replaces": 1.76, "nearest_neighbours": [{"element": "Be", "count": 4, "mean_charge": 1.7, "in_the_perfect_crystal": 1.76}, {"element": "O", "count": 5, "mean_charge": -1.72, "in_the_perfect_crystal": -1.76}]}, "−4": {"guest": -1.08, "atom_that_it_replaces": 1.76, "nearest_neighbours": [{"element": "Be", "count": 5, "mean_charge": 1.7, "in_the_perfect_crystal": 1.76}, {"element": "O", "count": 5, "mean_charge": -1.73, "in_the_perfect_crystal": -1.76}]}}}, "second_code": {"method": "Our DFT code repeated the stable states in r²SCAN as single points on VASP's structures and spins, with its own PAW files and its own energies of the elements. It then searched each for a lower electronic state, with the spin free and the atoms held. The structures, the band edges, any change in a larger supercell and any hydrogen-like estimate are taken from the first calculation, so those aren't checked.", "levels_above_valence_band": {"(+3/+2)": {"VASP_eV": 2.68, "dft_eV": 2.64, "difference_as_percent_of_the_gap": -0.4}, "(+2/+1)": {"VASP_eV": 3.83, "dft_eV": 3.8, "difference_as_percent_of_the_gap": -0.3}, "(+1/0)": {"VASP_eV": 6.51, "dft_eV": 6.5, "difference_as_percent_of_the_gap": -0.1}, "(0/−1)": {"VASP_eV": 7.55, "dft_eV": 7.55, "difference_as_percent_of_the_gap": 0.0}, "(−1/−2)": {"VASP_eV": 8.46, "dft_eV": 8.44, "difference_as_percent_of_the_gap": -0.2}, "(−2/−3)": {"VASP_eV": 8.66, "dft_eV": 8.64, "difference_as_percent_of_the_gap": -0.2}, "(−3/−4)": {"VASP_eV": 9.19, "dft_eV": 9.15, "difference_as_percent_of_the_gap": -0.4}}, "formation_energy_from_the_elements_in_mid_gap": {"VASP_eV": 7.13, "dft_eV": 7.08, "difference_as_percent": -0.8}, "search_by_charge": {"+3": "It found no state more than 0.05 eV lower.", "+2": "It found no state more than 0.05 eV lower.", "+1": "It found no state more than 0.05 eV lower.", "0": "It found no state more than 0.05 eV lower.", "−1": "It found no state more than 0.05 eV lower.", "−2": "It found no state more than 0.05 eV lower.", "−3": "It found no state more than 0.05 eV lower.", "−4": "It found no state more than 0.05 eV lower."}}, "g0w0": {"method": "Our DFT code ran G₀W₀ from r²SCAN, without spin–orbit coupling, on the host's own cell, with a k-mesh of 5×5×3, and on the defect's closed shells, with the supercell's 104 sites and one k-point. A closed shell's quasiparticle gives the level with the atoms held, and our own code corrects that for the cell's size, taking its charge as a point. VASP's energy of the relaxation that follows is added where an electron leaves, and subtracted where one arrives. A level that takes several electrons at once is the mean of its steps. These levels weren't converged in the cell's size or checked against measurements, and a d or f level can depend strongly on the functional from which G₀W₀ starts.", "host's_gap_eV": 11.27, "levels": {"(+3/+2)": {"r²SCAN's_level_as_percent_of_HSE06's_gap": 28, "G₀W₀'s_level_above_its_valence_band_eV": 3.26, "as_percent_of_its_gap": 29, "steps": [{"from_charge": 3, "to_charge": 2, "G₀W₀'s_level_with_the_atoms_held_eV": 4.35, "r²SCAN's_relaxation_energy_eV": 1.19, "change_in_a_larger_supercell_eV": 0.11}]}, "(−1/−2)": {"r²SCAN's_level_as_percent_of_HSE06's_gap": 88, "G₀W₀'s_level_above_its_valence_band_eV": 9.36, "as_percent_of_its_gap": 83, "steps": [{"from_charge": -1, "to_charge": -2, "G₀W₀'s_level_with_the_atoms_held_eV": 10.89, "r²SCAN's_relaxation_energy_eV": 1.47, "change_in_a_larger_supercell_eV": -0.06}]}, "(−2/−3)": {"r²SCAN's_level_as_percent_of_HSE06's_gap": 90, "G₀W₀'s_level_above_its_valence_band_eV": 9.53, "as_percent_of_its_gap": 85, "steps": [{"from_charge": -3, "to_charge": -2, "G₀W₀'s_level_with_the_atoms_held_eV": 8.37, "r²SCAN's_relaxation_energy_eV": 1.47, "change_in_a_larger_supercell_eV": -0.31}]}, "(−3/−4)": {"r²SCAN's_level_as_percent_of_HSE06's_gap": 96, "G₀W₀'s_level_above_its_valence_band_eV": 10.11, "as_percent_of_its_gap": 90, "steps": [{"from_charge": -3, "to_charge": -4, "G₀W₀'s_level_with_the_atoms_held_eV": 11.95, "r²SCAN's_relaxation_energy_eV": 1.55, "change_in_a_larger_supercell_eV": -0.29}]}}}}, "HSE06": {"method": {"name": "HSE06 supercell at one k-point, with the atoms relaxed from where r²SCAN left them after a search in PBEsol, and also from where the other hybrid did, and corrected for its size, with r²SCAN's changes of energy in a larger supercell of 224 atoms", "program": "Our DFT code, after the semilocal runs in VASP 6.6.1, with our own scripts for the search, the relaxations and the size correction", "known_error": "As it's run here, against 33 measured levels of 4d and 5d metals on a site (21 in Si or Ge), this method was 0.12 eV off on average, or 10% of the gap (32% at worst), and mostly too high, where guessing mid-gap is 26% off. Any that it didn't find in the gap (6) count as at its edge. That passed our mark. The tests of the method as it's run here weren't blind: the calculation, and our rules for which values count, were refined after results on those cases had been seen, though nothing was fitted to them."}, "values": {"host_band_gap_eV": 9.56, "stable_charges": [3, 2, 1, 0, -1, -2, -3, -4], "transition_levels": [{"charges": "+3/+2", "above_valence_band_eV": 2.47, "below_conduction_band_eV": 7.1}, {"charges": "+2/+1", "above_valence_band_eV": 3.66, "below_conduction_band_eV": 5.91}, {"charges": "+1/0", "above_valence_band_eV": 6.35, "below_conduction_band_eV": 3.21}, {"charges": "0/-1", "above_valence_band_eV": 7.35, "below_conduction_band_eV": 2.21}, {"charges": "-1/-2", "above_valence_band_eV": 8.38, "below_conduction_band_eV": 1.18}, {"charges": "-2/-3", "above_valence_band_eV": 8.43, "below_conduction_band_eV": 1.14}, {"charges": "-3/-4", "above_valence_band_eV": 9.06, "below_conduction_band_eV": 0.51}], "capture_of_a_carrier": {"charge_before": 2, "captures": "electron", "zero_phonon_line_eV": 5.91, "relaxation_energy_eV": 1.17, "mean_phonon_energy_meV": 108, "huang_rhys_factor": 10.8, "classical_barrier_to_nonradiative_capture_eV": 4.83, "emission_peak_if_radiative_eV": 4.74, "emission_width_at_300_K_eV": 0.85}}}, "DD-RSH-CAM": {"method": {"name": "DD-RSH-CAM supercell at one k-point, with the atoms relaxed from where r²SCAN left them after a search in PBEsol, and also from where the other hybrid did, and corrected for its size, with r²SCAN's changes of energy in a larger supercell of 224 atoms", "program": "Our DFT code, after the semilocal runs in VASP 6.6.1, with our own scripts for the search, the relaxations and the size correction", "known_error": "As it's run here, against 31 measured levels of 4d and 5d metals on a site (21 in Si or Ge), this method was 0.17 eV off on average, or 13% of the gap (32% at worst), and mostly too high, where guessing mid-gap is 25% off. Any that it didn't find in the gap (6) count as at its edge. That passed our mark. It gave no value for 2 more. The tests of the method as it's run here weren't blind: the calculation, and our rules for which values count, were refined after results on those cases had been seen, though nothing was fitted to them."}, "values": {"host_band_gap_eV": 11.66, "stable_charges": [3, 2, 1, 0, -1, -2, -3, -4, -5], "transition_levels": [{"charges": "+3/+2", "above_valence_band_eV": 3.72, "below_conduction_band_eV": 7.95}, {"charges": "+2/+1", "above_valence_band_eV": 4.91, "below_conduction_band_eV": 6.75}, {"charges": "+1/0", "above_valence_band_eV": 7.76, "below_conduction_band_eV": 3.9}, {"charges": "0/-1", "above_valence_band_eV": 9.09, "below_conduction_band_eV": 2.57}, {"charges": "-1/-2", "above_valence_band_eV": 9.81, "below_conduction_band_eV": 1.86}, {"charges": "-2/-3", "above_valence_band_eV": 9.97, "below_conduction_band_eV": 1.7}, {"charges": "-3/-4", "above_valence_band_eV": 10.54, "below_conduction_band_eV": 1.13}, {"charges": "-4/-5", "above_valence_band_eV": 11.41, "below_conduction_band_eV": 0.25}], "capture_of_a_carrier": {"charge_before": 2, "captures": "electron", "zero_phonon_line_eV": 6.75, "relaxation_energy_eV": 1.27, "mean_phonon_energy_meV": 108, "huang_rhys_factor": 11.7, "classical_barrier_to_nonradiative_capture_eV": 5.91, "emission_peak_if_radiative_eV": 5.48, "emission_width_at_300_K_eV": 0.89}}}}, "agreement": "The functionals r²SCAN, HSE06 and DD-RSH-CAM agree that this defect can turn positive (a donor level) or negative (an acceptor level), but not on its charges: in r²SCAN and HSE06 it is stable at a charge of +3, +2, +1, 0, −1, −2, −3 and −4; in DD-RSH-CAM at +3, +2, +1, 0, −1, −2, −3, −4 and −5. A level counts here however deep it is, and needn't dope the crystal. Of the levels that can be compared, (+3/+2) differs most: r²SCAN, HSE06 and DD-RSH-CAM put it 28%, 26% and 32% of the way up their gaps, and differ by 6% of the gap. These results aren't independent: the hybrids start from r²SCAN's structures and spins, or from each other's, and try no other charge, and r²SCAN takes HSE06's band edges.", "formation_energy_from_the_elements_in_mid_gap": {"about": "The guest comes from its element at 0 K, and any atom that it replaces returns to its own, so no compound limits their chemical potentials. The Fermi level is in the middle of HSE06's gap, and each method has its own lowest charge there. The elements have r²SCAN's structures and magnetic orders in each method, but for weak moments and moves worth under 0.05 eV, and any change that r²SCAN found in a larger supercell is added in each. Unless it's noted otherwise, the r²SCAN and rev-vdW-DF2 values are VASP's, shifted by our DFT code's difference from it on single points in r²SCAN. The HSE06 value comes from the same code and supercells as its levels, with no dispersion forces. The rev-vdW-DF2 value comes from single points in VASP on r²SCAN's structures and spins, at each charge within 0.5 eV of the lowest in r²SCAN. HSE06's and rev-vdW-DF2's formation energies haven't been checked against measurements. HSE06's value rests on elemental Nb, and a hybrid is poorly suited to a metal with partly filled d bands.", "r²SCAN": {"program": "VASP, shifted towards our DFT code", "charge": 1, "energy_eV": 7.08}, "HSE06": {"program": "our DFT code", "charge": 1, "energy_eV": 6.85, "by_charge_with_fermi_level_at_valence_band_top_eV": {"+3": -4.06, "+2": -1.59, "+1": 2.07, "0": 8.42, "−1": 15.77, "−2": 24.16, "−3": 32.58, "−4": 41.64}}, "rev-vdW-DF2": {"program": "VASP, shifted towards our DFT code", "charge": 1, "energy_eV": 7.62}, "agreement": {"on_the_sign": "they agree", "spread_eV": 0.77, "spread_as_percent_of_the_mean_size": 11}}, "explaining_quantities": {"about": "These are for the first supercell, and the charges that came out stable, except those whose energy is only an estimate. Each functional relaxes from the last one's structure, and stops once it's predicted to gain under 8 meV more (16 in r²SCAN, after its first step), so distances may be a few hundredths of an Å off its own minimum, or still the last one's. One k-point can split bonds that should be equal, by as much as 6% for a soft centre in a narrow gap, and so a splitting of that size doesn't show a real distortion. A guest's move off its site may be false too. Orbitals are Kohn–Sham ones at the supercell's one k-point, which misses the band edges, and count from that functional's own valence-band top with no correction for the cell's charge, so they aren't transition levels. The nearest atoms needn't all be bonded.", "host_band_edges_on_r²SCAN's_structure_with_the_mean_potentials_aligned": {"r²SCAN": {"valence_band_top_eV": 0.0, "conduction_band_bottom_eV": 8.57}, "HSE06": {"valence_band_top_eV": -0.89, "conduction_band_bottom_eV": 8.67}}, "host_static_permittivity_in_r²SCAN_principal_values": [6.7, 6.7, 7.5], "r²SCAN": {"moments_and_shares": "within VASP's atomic spheres", "nearest_atoms_of_the_replaced_atom_Å": {"O": [1.64, 1.64, 1.64, 1.65]}, "by_charge": {"+3": {"nearest_atoms_Å": {"O": [1.84, 1.85, 1.85, 1.87]}, "guest_off_its_site_Å": 0.18, "largest_move_of_a_host_atom_Å": 0.25, "the_cell's_moment_μB": 0, "highest_filled_orbital": {"eV": -0.35, "percent_on_the_guest": 0}, "lowest_empty_orbital": {"eV": 3.16, "percent_on_the_guest": 77}}, "+2": {"nearest_atoms_Å": {"O": [1.85, 1.9, 1.91, 1.99]}, "guest_off_its_site_Å": 0.23, "largest_move_of_a_host_atom_Å": 0.34, "the_cell's_moment_μB": 1, "moment_on_the_guest_μB": 0.77, "highest_filled_orbital": {"eV": 3.02, "percent_on_the_guest": 78}, "lowest_empty_orbital": {"eV": 3.82, "percent_on_the_guest": 80}}, "+1": {"nearest_atoms_Å": {"O": [1.95, 1.95, 1.96, 2.08, 2.35]}, "guest_off_its_site_Å": 0.24, "largest_move_of_a_host_atom_Å": 0.37, "the_cell's_moment_μB": 2, "moment_on_the_guest_μB": 1.5, "highest_filled_orbital": {"eV": 3.78, "percent_on_the_guest": 81}, "lowest_empty_orbital": {"eV": 6.17, "percent_on_the_guest": 83}}, "0": {"is_settled": false, "nearest_atoms_Å": {"O": [2.01, 2.04, 2.06, 2.13, 2.36]}, "guest_off_its_site_Å": 0.27, "largest_move_of_a_host_atom_Å": 0.53, "the_cell's_moment_μB": 3, "moment_on_the_guest_μB": 2.04, "highest_filled_orbital": {"eV": 5.77, "percent_on_the_guest": 74}, "lowest_empty_orbital": {"eV": 6.89, "percent_on_the_guest": 73}}, "-1": {"nearest_atoms_Å": {"O": [2.03, 2.03, 2.03, 2.26, 2.36], "Be": [2.36, 2.38, 2.38]}, "guest_off_its_site_Å": 0.45, "largest_move_of_a_host_atom_Å": 0.48, "the_cell's_moment_μB": 0, "highest_filled_orbital": {"eV": 6.02, "percent_on_the_guest": 78}, "lowest_empty_orbital": {"eV": 7.64, "percent_on_the_guest": 72}}, "-2": {"nearest_atoms_Å": {"O": [2.02, 2.07, 2.09, 2.33, 2.34], "Be": [2.21, 2.39]}, "guest_off_its_site_Å": 0.6, "largest_move_of_a_host_atom_Å": 0.76, "the_cell's_moment_μB": 1, "moment_on_the_guest_μB": 0.57, "highest_filled_orbital": {"eV": 5.92, "percent_on_the_guest": 62}, "lowest_empty_orbital": {"eV": 7.48, "percent_on_the_guest": 70}}, "-3": {"nearest_atoms_Å": {"O": [2.03, 2.09, 2.1, 2.34, 2.37], "Be": [2.21, 2.39, 2.39, 2.41, 2.52]}, "guest_off_its_site_Å": 0.62, "largest_move_of_a_host_atom_Å": 0.75, "the_cell's_moment_μB": 0, "highest_filled_orbital": {"eV": 6.0, "percent_on_the_guest": 70}, "lowest_empty_orbital": {"eV": 7.68, "percent_on_the_guest": 70}}, "-4": {"nearest_atoms_Å": {"O": [2.08, 2.1, 2.13, 2.36, 2.36], "Be": [2.19, 2.31, 2.47, 2.47, 2.48]}, "guest_off_its_site_Å": 0.62, "largest_move_of_a_host_atom_Å": 0.79, "the_cell's_moment_μB": 1, "moment_on_the_guest_μB": 0.52, "highest_filled_orbital": {"eV": 6.14, "percent_on_the_guest": 58}, "lowest_empty_orbital": {"eV": 7.77, "percent_on_the_guest": 62}}}}, "HSE06": {"moments_and_shares": "Hirshfeld's and Voronoi's, in our DFT code", "nearest_atoms_of_the_replaced_atom_Å": {"O": [1.64, 1.64, 1.64, 1.65]}, "by_charge": {"+3": {"nearest_atoms_Å": {"O": [1.83, 1.84, 1.84, 1.88, 2.19]}, "guest_off_its_site_Å": 0.21, "largest_move_of_a_host_atom_Å": 0.32, "the_cell's_moment_μB": 0, "highest_filled_orbital": {"eV": -0.36, "percent_on_the_guest": 0}, "lowest_empty_orbital": {"eV": 4.5, "percent_on_the_guest": 62}}, "+2": {"nearest_atoms_Å": {"O": [1.84, 1.91, 1.91, 2.0, 2.27]}, "guest_off_its_site_Å": 0.26, "largest_move_of_a_host_atom_Å": 0.35, "the_cell's_moment_μB": 1, "moment_on_the_guest_μB": 0.75, "highest_filled_orbital": {"eV": 2.88, "percent_on_the_guest": 65}, "lowest_empty_orbital": {"eV": 5.12, "percent_on_the_guest": 64}}, "+1": {"nearest_atoms_Å": {"O": [1.95, 1.95, 1.96, 2.07, 2.33]}, "guest_off_its_site_Å": 0.24, "largest_move_of_a_host_atom_Å": 0.37, "the_cell's_moment_μB": 2, "moment_on_the_guest_μB": 1.47, "highest_filled_orbital": {"eV": 3.85, "percent_on_the_guest": 66}, "lowest_empty_orbital": {"eV": 7.41, "percent_on_the_guest": 61}}, "0": {"nearest_atoms_Å": {"O": [2.03, 2.04, 2.05, 2.12, 2.37]}, "guest_off_its_site_Å": 0.25, "largest_move_of_a_host_atom_Å": 0.51, "the_cell's_moment_μB": 3, "moment_on_the_guest_μB": 2.08, "highest_filled_orbital": {"eV": 5.98, "percent_on_the_guest": 57}, "lowest_empty_orbital": {"eV": 8.07, "percent_on_the_guest": 52}}, "-1": {"nearest_atoms_Å": {"O": [2.03, 2.03, 2.03, 2.27, 2.35], "Be": [2.36, 2.37, 2.38]}, "guest_off_its_site_Å": 0.46, "largest_move_of_a_host_atom_Å": 0.48, "the_cell's_moment_μB": 0, "highest_filled_orbital": {"eV": 6.27, "percent_on_the_guest": 56}, "lowest_empty_orbital": {"eV": 8.91, "percent_on_the_guest": 47}}, "-2": {"nearest_atoms_Å": {"O": [2.01, 2.08, 2.1, 2.33, 2.34], "Be": [2.21, 2.39]}, "guest_off_its_site_Å": 0.61, "largest_move_of_a_host_atom_Å": 0.78, "the_cell's_moment_μB": 1, "moment_on_the_guest_μB": 0.6, "highest_filled_orbital": {"eV": 6.34, "percent_on_the_guest": 46}, "lowest_empty_orbital": {"eV": 8.73, "percent_on_the_guest": 47}}, "-3": {"nearest_atoms_Å": {"O": [2.05, 2.09, 2.09, 2.33, 2.37], "Be": [2.21, 2.35, 2.4, 2.4, 2.52]}, "guest_off_its_site_Å": 0.61, "largest_move_of_a_host_atom_Å": 0.76, "the_cell's_moment_μB": 0, "highest_filled_orbital": {"eV": 6.19, "percent_on_the_guest": 52}, "lowest_empty_orbital": {"eV": 8.84, "percent_on_the_guest": 47}}, "-4": {"nearest_atoms_Å": {"O": [2.08, 2.11, 2.13, 2.35, 2.36], "Be": [2.19, 2.3, 2.46, 2.46, 2.47]}, "guest_off_its_site_Å": 0.63, "largest_move_of_a_host_atom_Å": 0.81, "the_cell's_moment_μB": 1, "moment_on_the_guest_μB": 0.58, "highest_filled_orbital": {"eV": 6.48, "percent_on_the_guest": 43}, "lowest_empty_orbital": {"eV": 8.89, "percent_on_the_guest": 41}}}}, "DD-RSH-CAM": {"moments_and_shares": "Hirshfeld's and Voronoi's, in our DFT code", "nearest_atoms_of_the_replaced_atom_Å": {"O": [1.64, 1.64, 1.64, 1.65]}, "by_charge": {"+3": {"nearest_atoms_Å": {"O": [1.82, 1.82, 1.83, 1.87, 2.18]}, "guest_off_its_site_Å": 0.2, "largest_move_of_a_host_atom_Å": 0.34, "the_cell's_moment_μB": 0, "highest_filled_orbital": {"eV": -0.4, "percent_on_the_guest": 0}, "lowest_empty_orbital": {"eV": 6.88, "percent_on_the_guest": 62}}, "+2": {"nearest_atoms_Å": {"O": [1.84, 1.9, 1.9, 1.99, 2.23]}, "guest_off_its_site_Å": 0.26, "largest_move_of_a_host_atom_Å": 0.34, "the_cell's_moment_μB": 1, "moment_on_the_guest_μB": 0.76, "highest_filled_orbital": {"eV": 2.96, "percent_on_the_guest": 65}, "lowest_empty_orbital": {"eV": 7.52, "percent_on_the_guest": 64}}, "+1": {"nearest_atoms_Å": {"O": [1.95, 1.95, 1.95, 2.06, 2.34]}, "guest_off_its_site_Å": 0.22, "largest_move_of_a_host_atom_Å": 0.36, "the_cell's_moment_μB": 2, "moment_on_the_guest_μB": 1.5, "highest_filled_orbital": {"eV": 3.95, "percent_on_the_guest": 67}, "lowest_empty_orbital": {"eV": 9.81, "percent_on_the_guest": 52}}, "0": {"nearest_atoms_Å": {"O": [2.03, 2.03, 2.06, 2.11, 2.36]}, "guest_off_its_site_Å": 0.25, "largest_move_of_a_host_atom_Å": 0.5, "the_cell's_moment_μB": 3, "moment_on_the_guest_μB": 2.13, "highest_filled_orbital": {"eV": 6.39, "percent_on_the_guest": 59}, "lowest_empty_orbital": {"eV": 10.51, "percent_on_the_guest": 51}}, "-1": {"nearest_atoms_Å": {"O": [2.03, 2.04, 2.04, 2.27, 2.36], "Be": [2.38, 2.39, 2.4]}, "guest_off_its_site_Å": 0.45, "largest_move_of_a_host_atom_Å": 0.48, "the_cell's_moment_μB": 0, "highest_filled_orbital": {"eV": 6.89, "percent_on_the_guest": 58}, "lowest_empty_orbital": {"eV": 11.35, "percent_on_the_guest": 45}}, "-2": {"nearest_atoms_Å": {"O": [2.01, 2.08, 2.11, 2.34, 2.36], "Be": [2.21, 2.4]}, "guest_off_its_site_Å": 0.62, "largest_move_of_a_host_atom_Å": 0.78, "the_cell's_moment_μB": 1, "moment_on_the_guest_μB": 0.64, "highest_filled_orbital": {"eV": 6.87, "percent_on_the_guest": 46}, "lowest_empty_orbital": {"eV": 11.1, "percent_on_the_guest": 44}}, "-3": {"nearest_atoms_Å": {"O": [2.03, 2.09, 2.11, 2.33, 2.4], "Be": [2.2, 2.33, 2.39, 2.41, 2.52]}, "guest_off_its_site_Å": 0.62, "largest_move_of_a_host_atom_Å": 0.76, "the_cell's_moment_μB": 0, "highest_filled_orbital": {"eV": 6.69, "percent_on_the_guest": 54}, "lowest_empty_orbital": {"eV": 11.18, "percent_on_the_guest": 45}}, "-4": {"nearest_atoms_Å": {"O": [2.08, 2.1, 2.14, 2.35, 2.38], "Be": [2.19, 2.3, 2.45, 2.47, 2.47]}, "guest_off_its_site_Å": 0.63, "largest_move_of_a_host_atom_Å": 0.81, "the_cell's_moment_μB": 1, "moment_on_the_guest_μB": 0.62, "highest_filled_orbital": {"eV": 7.06, "percent_on_the_guest": 42}, "lowest_empty_orbital": {"eV": 11.29, "percent_on_the_guest": 40}}, "-5": {"nearest_atoms_Å": {"O": [2.11, 2.11, 2.12, 2.35, 2.4], "Be": [2.19, 2.3, 2.3, 2.47, 2.47, 2.48, 2.49]}, "guest_off_its_site_Å": 0.62, "largest_move_of_a_host_atom_Å": 0.85, "the_cell's_moment_μB": 0, "highest_filled_orbital": {"eV": 6.54, "percent_on_the_guest": 36}, "lowest_empty_orbital": {"eV": 11.96, "percent_on_the_guest": 24}}}}}, "structure": {"host": {"relaxed_in": "r²SCAN", "relaxed_by": "our DFT code", "cell": {"a": 2.691, "c": 4.371}, "sites": [["Be", "2b", "1/3", "2/3", 0], ["O", "2b", "1/3", "2/3", 0.3777]], "starting_structure": "a measured one from the Crystallography Open Database"}, "defect_in_r²SCAN": {"supercell_vectors_Å": [[6.727, 6.991, 0.0], [-2.691, 9.321, 0.0], [4.036, 2.33, 8.741]], "the_16_nearest_atoms_from_the_guest_by_charge_Å": {"+3": [["O", -1.55, -0.89, -0.41], ["O", 0.01, 1.8, -0.41], ["O", 1.56, -0.89, -0.41], ["O", 0.0, 0.0, 1.87], ["O", 0.0, 0.0, -2.33], ["Be", -1.44, -0.83, -2.18], ["Be", 0.01, 1.68, -2.18], ["Be", 1.45, -0.83, -2.18], ["Be", -2.86, 0.05, 0.22], ["Be", 1.4, -2.5, 0.22], ["Be", -1.41, -2.49, 0.22], ["Be", -1.45, 2.48, 0.22], ["Be", 1.47, 2.46, 0.22], ["Be", 2.87, 0.03, 0.22], ["Be", -1.45, -0.83, 2.44], ["Be", 1.46, -0.84, 2.44]], "+2": [["O", -1.58, -0.9, -0.37], ["O", 1.65, -0.85, -0.38], ["O", 0.09, 1.87, -0.38], ["O", 0.06, 0.04, 1.99], ["O", 0.05, 0.04, -2.31], ["Be", -1.41, -0.8, -2.12], ["Be", 1.53, -0.8, -2.07], ["Be", 0.07, 1.73, -2.07], ["Be", -2.8, 0.06, 0.26], ["Be", -1.38, -2.44, 0.26], ["Be", 1.47, -2.4, 0.25], ["Be", -1.34, 2.5, 0.25], ["Be", 1.49, 2.47, 0.25], ["Be", 2.89, 0.05, 0.25], ["Be", -1.35, -0.77, 2.47], ["Be", 1.45, -0.77, 2.46]], "+1": [["O", 0.0, 1.91, -0.39], ["O", 1.66, -0.96, -0.39], ["O", -1.67, -0.95, -0.39], ["O", 0.0, 0.0, 2.08], ["O", -0.01, 0.0, -2.35], ["Be", 1.46, -0.84, -2.04], ["Be", 0.0, 1.69, -2.03], ["Be", -1.47, -0.84, -2.03], ["Be", 1.39, 2.44, 0.25], ["Be", 1.41, -2.43, 0.25], ["Be", 2.82, -0.02, 0.25], ["Be", -2.82, -0.01, 0.25], ["Be", -1.44, -2.43, 0.25], ["Be", -1.39, 2.46, 0.25], ["Be", 1.36, -0.79, 2.48], ["Be", -1.38, -0.79, 2.47]], "0, not settled": [["O", -1.66, -1.06, -0.42], ["O", 0.17, 1.99, -0.4], ["O", 1.79, -0.94, -0.4], ["O", 0.1, 0.0, 2.12], ["O", 0.1, 0.0, -2.36], ["Be", -1.38, -0.88, -2.01], ["Be", 0.13, 1.69, -1.99], ["Be", 1.57, -0.84, -1.99], ["Be", -2.72, -0.05, 0.24], ["Be", -1.22, 2.45, 0.24], ["Be", -1.32, -2.44, 0.25], ["Be", 1.49, -2.37, 0.24], ["Be", 1.52, 2.42, 0.25], ["Be", -1.24, -0.8, 2.48], ["Be", 2.89, -0.02, 0.25], ["Be", 0.12, 1.57, 2.47]], "-1": [["O", -1.75, -1.01, -0.15], ["O", 0.01, 2.03, -0.14], ["O", 1.76, -1.01, -0.15], ["O", 0.0, 0.0, 2.26], ["Be", 0.01, 1.61, -1.73], ["O", 0.01, -0.01, -2.36], ["Be", -1.4, -0.81, -1.74], ["Be", 1.4, -0.81, -1.74], ["Be", -2.79, -0.02, 0.48], ["Be", 1.42, -2.41, 0.48], ["Be", 1.38, 2.43, 0.48], ["Be", -1.43, -2.4, 0.48], ["Be", -1.36, 2.45, 0.48], ["Be", 2.8, -0.04, 0.48], ["Be", -1.33, -0.77, 2.64], ["O", -2.63, 1.55, -0.07]], "-2": [["O", 0.07, 2.02, 0.1], ["O", 1.66, -1.24, -0.1], ["O", -1.62, -1.31, -0.06], ["Be", 0.04, 1.66, -1.46], ["O", 0.06, -0.17, 2.33], ["O", 0.1, -0.61, -2.26], ["Be", -1.35, -1.07, -1.66], ["Be", 1.48, -1.12, -1.72], ["Be", -2.0, 1.04, -1.38], ["Be", -2.59, -0.2, 0.57], ["Be", -1.37, 2.26, 0.64], ["Be", 1.47, 2.29, 0.64], ["Be", 2.76, -0.28, 0.55], ["O", 2.67, 1.29, 0.04], ["O", -2.67, 1.42, 0.07], ["Be", 1.42, -2.63, 0.55]], "-3": [["O", 0.07, 2.03, 0.1], ["O", 1.64, -1.29, -0.08], ["O", -1.59, -1.36, -0.07], ["Be", 0.03, 1.67, -1.44], ["O", 0.07, -0.64, -2.25], ["O", 0.07, -0.22, 2.36], ["Be", -1.38, 1.83, 0.68], ["Be", -2.31, -0.06, 0.6], ["Be", -1.37, -1.11, -1.64], ["Be", 1.45, -1.16, -1.7], ["Be", -2.03, 1.02, -1.33], ["Be", 1.46, 2.28, 0.64], ["Be", 2.73, -0.32, 0.56], ["O", 2.65, 1.26, 0.05], ["Be", 0.03, 1.31, 2.76], ["Be", -1.37, -2.69, 0.58]], "-4": [["O", 0.02, 2.08, 0.16], ["O", -1.59, -1.38, -0.08], ["O", 1.63, -1.37, -0.05], ["Be", 0.01, 1.69, -1.4], ["Be", -1.39, 1.71, 0.69], ["O", 0.0, -0.7, -2.25], ["O", 0.04, -0.25, 2.34], ["Be", 1.4, -1.17, -1.65], ["Be", -2.4, -0.12, 0.56], ["Be", -1.41, -1.17, -1.67], ["Be", 2.02, 0.98, -1.36], ["Be", -2.03, 1.03, -1.32], ["Be", 2.64, -0.3, 0.56], ["Be", 1.44, 2.22, 0.65], ["O", 2.72, 1.31, 0.09], ["Be", 0.01, 1.29, 2.76]]}}}, "notes": {"on all the methods": ["Charges from +3 to −5 were calculated, in a supercell of 104 atoms whose images lie 9.7 Å apart. There, at one mean-value k-point, away from Γ, VASP relaxed 124 defect structures with PBEsol, and then, with r²SCAN, the best at each charge that the defect held. A relaxation stops, often at its first step in the second functional, once it is predicted to gain under 4 meV more in the first or 8 meV in the second (16 after its first step), and that gain is counted. One that runs out of steps may have up to 50 meV left. The size correction (after Kumagai and Oba) uses a static permittivity of 6.7 to 7.5 by axis. Of the structures in PBEsol, 72 began from random distortions, at charges of +3, +2, +1, 0, −1, −2, −3 and −4, and one of these came to no usable end. Where PBEsol left other forms near the best there, the lowest few were relaxed in r²SCAN too. Last, three in PBEsol began from the best structure of a nearby charge. That stage, with its finds carried to nearby charges, lowered the first supercell's own state by 0.39 eV at −2 and 0.37 eV at −3.", "Only the nearest neighbours are listed, so longer bonds may be left out.", "Every value leaves out spin–orbit coupling, which in r²SCAN hardly changes the host's gap.", "The host was relaxed with its symmetry kept. On a coarser k-mesh that both codes took, VASP's gap with the supercell's PAW files differs from our DFT code's in HSE06 by +0.000 eV (+0.0%), and in DD-RSH-CAM by −0.006 eV (−0.1%).", "DD-RSH-CAM's share of exact exchange comes from the electronic permittivity in r²SCAN, and wasn't made self-consistent. Fitted to the screening in the random-phase approximation on r²SCAN's bands, its inverse range is 1.55 Å⁻¹.", "The search can still miss a lower structure. In 91 settled defects of a random sample, twelve further random starting structures at each charge that they held lowered the least energy at some Fermi level by over 0.1 eV in 11, in r²SCAN's first supercell. The median of those falls was 0.4 eV (17% of the gap), and the largest 1.9 eV. Counting unstable charges too, 27 of 424 states fell by over 0.1 eV. This record's values include no such further random structures.", "At a charge of −2 and −3, the stage with random starts replaced the search's earlier state, for a gain of under 0.5 eV. That earlier state didn't go on to any larger supercell or hybrid, where it could be the lower. ", "To scale any error here, 0.1 eV is 1% of this crystal's gap in HSE06. The tests and other runs of ours that the methods' notes cite mostly used earlier builds of the programs."], "on r²SCAN": ["Aligned by the mean electrostatic potential, HSE06's valence-band top lies 0.89 eV below r²SCAN's, and its conduction-band bottom 0.10 eV above r²SCAN's, whose gap is 8.57 eV with the supercell's settings. Unless it is said below, a deep level stays put while those edges move, so its depth changes by that edge's shift.", "With r²SCAN, VASP also relaxed the states that are stable or nearly so in a larger supercell, of 224 atoms whose images lie 12.5 Å apart, and corrected them likewise. That changed their energies by −0.23 eV at +3, −0.13 eV at +2, −0.11 eV at +1, −0.15 eV at 0, −0.13 eV at −1, −0.19 eV at −2, −0.50 eV at −3 and −0.79 eV at −4. The results include those changes, while the structures and the relaxation that follows a capture are the first cell's. Any other charge takes the change of the nearest one that was repeated. Counting from the valence-band top, the first cell alone gave (+3/+2) at 2.57 eV; (+2/+1) at 3.81 eV; (+1/0) at 6.55 eV; (0/−1) at 7.53 eV; (−1/−2) at 8.52 eV; (−2/−3) at 8.97 eV; (−3/−4) at 9.48 eV. A still larger cell might move (+3/+2), (−2/−3), (−3/−4) and the formation energy by up to as much again, either way.", "At a charge of +3, it has 4 O at 1.84 to 1.87 Å, where Be had 4 O at 1.64 Å. At a charge of +2, with one unpaired electron and 87% of the atoms' spin on one Nb, it has 4 O at 1.85 to 1.99 Å, where Be had 4 O at 1.64 Å. At a charge of +1, with two unpaired electrons and 89% of the atoms' spin on one Nb, it has 5 O at 1.95 to 2.35 Å, where Be had 4 O at 1.64 Å. At a charge of 0, with three unpaired electrons and 87% of the atoms' spin on one Nb, it has 5 O at 2.01 to 2.36 Å, where Be had 4 O at 1.64 Å, and lies 0.3 Å off the site. At a charge of −1, it has 5 O at 2.03 to 2.36 Å and 3 Be at 2.37 Å, where Be had 4 O at 1.64 Å, and lies 0.5 Å off the site.", "At a charge of −5 it or the atoms near it can rearrange, but the best such structure that was found misses being stable by 0.51 eV where it comes nearest: it has 5 O at 2.11 to 2.38 Å and 7 Be at 2.19 to 2.49 Å, where Be had 4 O at 1.64 Å, and lies 0.6 Å off the site, and one O atom has moved 0.9 Å away from the defect's site.", "At a charge of +2 the defect can capture an electron from the conduction-band bottom, which frees 5.74 eV. The atoms then move, by 1.1 amu^½ Å in mass-weighted distance, and give 1.21 eV to phonons, so the emission peaks at 4.53 eV. Of that relaxation, 0.43 eV is the correction for the cell's size, mostly for the ions' polarisation beyond it. The motion and its forces are only those within the cell. By the forces that set off that motion, the phonons' mean energy is 109 meV, and so the Huang–Rhys factor is 11. That makes the band 0.85 eV wide at half its height in the cold, and 0.87 eV at 300 K. The two states' parabolas cross 4.2 eV up, which is the classical barrier to capture without light. Any error in HSE06's gap passes into these energies. Stiff modes rule the phonons' mean energy, so the Huang–Rhys factor is a lower bound. This isn't the light of a transition within Nb's own d or f shells, which wasn't calculated. In our tests of an earlier version of this method in GaN, emission peaks were 0.15 to 0.9 eV too low, or 4 to 26% of its gap.", "Where Nb has a partly filled d or f shell, its levels are less sure, since r²SCAN misplaces such a shell. The spin isn't settled, since in the first supercell, with one unpaired electron the charge of 0 lies only about 0.05 eV higher than with three.", "O₂ is taken as no richer than at 1000 K and 1 bar, and all else is at 0 K. With the Fermi level less than 1.91 eV above the valence-band top its energy is below zero, so it would form until it had pushed the Fermi level back.", "The supercell's shape and volume were held, and the strain around this Nb reaches its images, so the formation energies may be too high or too low.", "The size correction reaches 5.7 eV in the first supercell, so the energy at a charge of +3, +2, −3, −4 and −5 is less sure. The charge −2 is stable by only 0.09 eV, which is within this method's error, so it may not be stable at all. Its structure at a charge of −2, −3 and −4 isn't described here, and may differ by bonds that are broken or made. HSE06 often makes so wide a gap too narrow, by a few tenths of an eV or, in the widest, by over 2 eV, so levels may lie further from one edge or both than is given, and one just inside the true gap may be missed. The edges' error also passes into the formation energies of charged states, and of those with a shallow or localised carrier.", "The chemical potentials rest on energies at 0 K in r²SCAN, by our DFT code, of the elements, the host and any competing phases, each relaxed within its symmetry and searched for lower magnetic states in small cells. Those phases were picked from lists of known and predicted crystals by earlier calculations and learned potentials' estimates, so one may have been missed. Unmeasured cells that seem to be only the host with a little of the guest weren't counted.", "The formation energy depends only on the difference between the two chemical potentials, and other pairs may give the same."], "on HSE06": ["Our DFT code then relaxed the perfect cell and 13 of the defect's structures in HSE06, on the same lattice. The perfect cell's atoms hardly moved. The valence-band top and the gap of 9.56 eV are HSE06's by our DFT code for the crystal's own cell, whose atoms were relaxed likewise, but on a k-mesh and with its symmetry kept. That hardly changed the gap.", "At each structure's end our DFT code searched for a lower electronic state, with the net spin free. The atoms were held in that search, so it can miss a state that is lower only once they have moved. For the states that count it found none more than 0.03 eV lower.", "At a charge of +3 the defect was also relaxed from the structure and spin that it has in DD-RSH-CAM, which gave the state that counts, whose gain on relaxing is from there.", "With r²SCAN, VASP also relaxed the states that are stable or nearly so in a larger supercell, of 224 atoms whose images lie 12.5 Å apart, and corrected them likewise. That changed their energies by −0.23 eV at +3, −0.13 eV at +2, −0.11 eV at +1, −0.15 eV at 0, −0.13 eV at −1, −0.19 eV at −2, −0.50 eV at −3 and −0.79 eV at −4. HSE06 wasn't run in that cell, and its energies at those charges are given the same changes. A still larger cell might move a level by up to as much again, either way. Any other charge takes the change of the nearest one that was repeated.", "As the Fermi level rises through the gap, the defect's charge goes from +3 to +2, then +1, then 0, then −1, then −2, then −3, then −4. (+3/+2) lies 2.47 eV above the valence-band top and 7.10 eV below the conduction-band bottom. (+2/+1) lies 3.66 eV above the valence-band top and 5.91 eV below the conduction-band bottom. (+1/0) lies 6.35 eV above the valence-band top and 3.21 eV below the conduction-band bottom. (0/−1) lies 7.35 eV above the valence-band top and 2.21 eV below the conduction-band bottom. (−1/−2) lies 8.38 eV above the valence-band top and 1.18 eV below the conduction-band bottom. (−2/−3) lies 8.43 eV above the valence-band top and 1.14 eV below the conduction-band bottom. (−3/−4) lies 9.06 eV above the valence-band top and 0.51 eV below the conduction-band bottom.", "Counting from the valence-band top, the study from r²SCAN's energies, in the same gap, has (+3/+2) at 2.68 eV; (+2/+1) at 3.83 eV; (+1/0) at 6.51 eV; (0/−1) at 7.55 eV; (−1/−2) at 8.46 eV; (−2/−3) at 8.66 eV; (−3/−4) at 9.19 eV.", "At a charge of +3, it has 5 O at 1.83 to 2.19 Å, where Be had 4 O at 1.64 Å. At a charge of +2, with one unpaired electron and 75% of the atoms' spin on one Nb, it has 4 O at 1.84 to 2.00 Å, where Be had 4 O at 1.64 Å, and lies 0.3 Å off the site. At a charge of +1, with two unpaired electrons and 74% of the atoms' spin on one Nb, it has 5 O at 1.95 to 2.33 Å, where Be had 4 O at 1.64 Å. At a charge of 0, with three unpaired electrons and 69% of the atoms' spin on one Nb, it has 5 O at 2.03 to 2.37 Å, where Be had 4 O at 1.64 Å, and lies 0.3 Å off the site. At a charge of −1, it has 5 O at 2.03 to 2.35 Å and 3 Be at 2.37 Å, where Be had 4 O at 1.64 Å, and lies 0.5 Å off the site.", "At a charge of −5 it can rearrange, but the best such structure that was found misses being stable by 0.31 eV where it comes nearest: it has 5 O at 2.11 to 2.38 Å and 7 Be at 2.19 to 2.49 Å, where Be had 4 O at 1.64 Å, and lies 0.6 Å off the site, and one O atom has moved 0.9 Å away from the defect's site.", "The defect's own relaxation in HSE06 gained 0.02 eV at +3, 0.02 eV at +2, 0.01 eV at +1, 0.01 eV at 0, 0.00 eV at −1, 0.01 eV at −2, 0.02 eV at −3, 0.01 eV at −4 and 0.01 eV at −5.", "At a charge of +2 the defect can capture an electron from the conduction-band bottom, which frees 5.91 eV. The atoms then move, by 1.1 amu^½ Å in mass-weighted distance, and give 1.17 eV to phonons, so the emission peaks at 4.74 eV. Of that relaxation, 0.43 eV is the correction for the cell's size, mostly for the ions' polarisation beyond it. The motion and its forces are only those within the cell. By the forces that set off that motion, the phonons' mean energy is 108 meV, and so the Huang–Rhys factor is 11. That makes the band 0.84 eV wide at half its height in the cold, and 0.85 eV at 300 K. The two states' parabolas cross 4.8 eV up, which is the classical barrier to capture without light. Any error in HSE06's gap passes into these energies. Stiff modes rule the phonons' mean energy, so the Huang–Rhys factor is a lower bound. This isn't the light of a transition within Nb's own d or f shells, which wasn't calculated. This hybrid's light, as it's calculated here, wasn't checked against measurement.", "Where Nb has a partly filled d or f shell, its levels are less sure, since its starting structures and spins come from semilocal functionals, and a hybrid too can misplace such a shell.", "The charge −2 is stable by only 0.02 eV, which is within this method's error, so it may not be stable at all. HSE06 often makes so wide a gap too narrow, by a few tenths of an eV or, in the widest, by over 2 eV, so levels may lie further from one edge or both than is given, and one just inside the true gap may be missed."], "on DD-RSH-CAM": ["Our DFT code then relaxed the perfect cell and 13 of the defect's structures in DD-RSH-CAM, on the same lattice. The perfect cell's atoms hardly moved. The valence-band top and the gap of 11.66 eV are DD-RSH-CAM's by our DFT code for the crystal's own cell, whose atoms were relaxed likewise, but on a k-mesh and with its symmetry kept. That narrowed the gap by 0.01 eV. DD-RSH-CAM's share of exact exchange falls from 100% at short range to 34% at long range, which is the inverse of the crystal's electronic permittivity, and is half way between at 0.3 Å.", "At each structure's end our DFT code searched for a lower electronic state, with the net spin free. The atoms were held in that search, so it can miss a state that is lower only once they have moved. For the states that count it found none more than 0.03 eV lower.", "At a charge of +3 the defect was also relaxed from the structure and spin that it has in HSE06, which gave no clearly lower state that it holds tightly.", "With r²SCAN, VASP also relaxed the states that are stable or nearly so in a larger supercell, of 224 atoms whose images lie 12.5 Å apart, and corrected them likewise. That changed their energies by −0.23 eV at +3, −0.13 eV at +2, −0.11 eV at +1, −0.15 eV at 0, −0.13 eV at −1, −0.19 eV at −2, −0.50 eV at −3 and −0.79 eV at −4. DD-RSH-CAM wasn't run in that cell, and its energies at those charges are given the same changes. A still larger cell might move a level by up to as much again, either way. Any other charge takes the change of the nearest one that was repeated.", "As the Fermi level rises through the gap, the defect's charge goes from +3 to +2, then +1, then 0, then −1, then −2, then −3, then −4, then −5. (+3/+2) lies 3.72 eV above the valence-band top and 7.95 eV below the conduction-band bottom. (+2/+1) lies 4.91 eV above the valence-band top and 6.75 eV below the conduction-band bottom. (+1/0) lies 7.76 eV above the valence-band top and 3.90 eV below the conduction-band bottom. (0/−1) lies 9.09 eV above the valence-band top and 2.57 eV below the conduction-band bottom. (−1/−2) lies 9.81 eV above the valence-band top and 1.86 eV below the conduction-band bottom. (−2/−3) lies 9.97 eV above the valence-band top and 1.70 eV below the conduction-band bottom. (−3/−4) lies 10.54 eV above the valence-band top and 1.13 eV below the conduction-band bottom. (−4/−5) lies 11.41 eV above the valence-band top and 0.25 eV below the conduction-band bottom.", "Counting from the valence-band top, the study from r²SCAN's energies, in HSE06's gap of 9.6 eV, has (+3/+2) at 2.68 eV; (+2/+1) at 3.83 eV; (+1/0) at 6.51 eV; (0/−1) at 7.55 eV; (−1/−2) at 8.46 eV; (−2/−3) at 8.66 eV; (−3/−4) at 9.19 eV. That puts (+3/+2) 6.89 eV, (+2/+1) 5.74 eV, (+1/0) 3.06 eV, (0/−1) 2.02 eV, (−1/−2) 1.10 eV, (−2/−3) 0.91 eV and (−3/−4) 0.37 eV below HSE06's conduction-band bottom.", "At a charge of +3, it has 5 O at 1.82 to 2.18 Å, where Be had 4 O at 1.64 Å. At a charge of +2, with one unpaired electron and 76% of the atoms' spin on one Nb, it has 5 O at 1.84 to 2.23 Å, where Be had 4 O at 1.64 Å, and lies 0.3 Å off the site. At a charge of +1, with two unpaired electrons and 75% of the atoms' spin on one Nb, it has 5 O at 1.95 to 2.34 Å, where Be had 4 O at 1.64 Å. At a charge of 0, with three unpaired electrons and 71% of the atoms' spin on one Nb, it has 5 O at 2.03 to 2.36 Å, where Be had 4 O at 1.64 Å, and lies 0.3 Å off the site. At a charge of −1, it has 5 O at 2.03 to 2.36 Å and 3 Be at 2.39 Å, where Be had 4 O at 1.64 Å, and lies 0.4 Å off the site.", "The defect's own relaxation in DD-RSH-CAM gained 0.11 eV at +3, 0.04 eV at +2, 0.02 eV at +1, 0.02 eV at 0, 0.02 eV at −1, 0.04 eV at −2, 0.05 eV at −3, 0.04 eV at −4 and 0.05 eV at −5.", "At a charge of +2 the defect can capture an electron from the conduction-band bottom, which frees 6.75 eV. The atoms then move, by 1.2 amu^½ Å in mass-weighted distance, and give 1.27 eV to phonons, so the emission peaks at 5.48 eV. Of that relaxation, 0.43 eV is the correction for the cell's size, mostly for the ions' polarisation beyond it. The motion and its forces are only those within the cell. By the forces that set off that motion, the phonons' mean energy is 108 meV, and so the Huang–Rhys factor is 12. That makes the band 0.87 eV wide at half its height in the cold, and 0.89 eV at 300 K. The two states' parabolas cross 5.9 eV up, which is the classical barrier to capture without light. Any error in DD-RSH-CAM's gap passes into these energies. Stiff modes rule the phonons' mean energy, so the Huang–Rhys factor is a lower bound. This isn't the light of a transition within Nb's own d or f shells, which wasn't calculated. This hybrid's light, as it's calculated here, wasn't checked against measurement.", "Where Nb has a partly filled d or f shell, its levels are less sure, since its starting structures and spins come from semilocal functionals, and a hybrid too can misplace such a shell. That near the conduction-band bottom, and at so high a charge, (−4/−5) may not lie in the gap at all, given the error of the correction for the cell's size. At a charge of −5 the correction for the cell's size is 6.8 eV. It takes the charge as a point, and hasn't been tested here at so high a charge, so what rests on that state is less sure than usual.", "The charge −2 is stable by only 0.08 eV, which is within this method's error, so it may not be stable at all. In our tests on oxides of Zn, Cd or main-group metals, DD-RSH-CAM's gap was usually wider than the measured one, in nine of them by 0.7 eV on average. So this gap may be too wide, and levels may lie nearer one edge or both than is given."]}, "run_times": ["HSE06 single point, with a search for lower states, in our DFT code, 2 runs (104 atoms): 123 to 237 s each on 8 vCPUs (AMD EPYC).", "HSE06 relaxation, with a search for lower states, in our DFT code, 14 runs (104 atoms): 61 to 2,165 s each on 8 vCPUs (AMD EPYC, Intel Xeon).", "HSE06 band edges of the host in our DFT code, 2 runs (4 atoms): 5 to 6 s each on 16 vCPUs (AMD EPYC).", "HSE06 relaxation of the host's own cell in our DFT code (4 atoms): 7 s on 8 vCPUs (AMD EPYC).", "DD-RSH-CAM single point, with a search for lower states, in our DFT code, 2 runs (104 atoms): 230 to 963 s each on 8 vCPUs (AMD EPYC, Intel Xeon).", "DD-RSH-CAM relaxation, with a search for lower states, in our DFT code, 14 runs (104 atoms): 119 to 4,942 s each on 8 vCPUs (AMD EPYC, Intel Xeon).", "DD-RSH-CAM band edges of the host in our DFT code (4 atoms): 6 s on 16 vCPUs (AMD EPYC).", "DD-RSH-CAM relaxation of the host's own cell in our DFT code (4 atoms): 14 s on 8 vCPUs (AMD EPYC).", "DD-RSH-CAM band edges of the host in our DFT code (4 atoms): 28 s on 8 vCPUs (Intel Xeon).", "HSE06 single point of a reference in our DFT code, 2 runs (1 to 2 atoms): 10 to 20 s each on 8 vCPUs (AMD EPYC).", "r²SCAN single point, with a search for lower states, in our DFT code, 9 runs (104 atoms): 36 to 211 s each on 8 vCPUs (AMD EPYC, Intel Xeon).", "r²SCAN single point of a reference in our DFT code, 2 runs (1 to 2 atoms): 3 to 5 s each on 8 vCPUs (AMD EPYC).", "G₀W₀ of the host in our DFT code (4 atoms): 12 s on 16 vCPUs (Intel Xeon).", "G₀W₀ of a doped supercell in our DFT code, 3 runs (104 atoms): 28 to 35 s each on 16 vCPUs (AMD EPYC)."]}